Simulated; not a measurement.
{"formula": "NbVCSe2", "space_group": "P3m1", "property": "one free layer's structure and bands, and the energy to peel it off the crystal", "method": {"name": "r²SCAN+rVV10", "program": "dft", "known_error": "In our tests its exfoliation energies lay within the wide scatter of measurements for three crystals and 35% under the one measurement for a fourth, and of gapless layers only graphene has been compared, whose work function it put 0.3 eV too low."}, "notes": ["The layer is polar, so its work functions are for its lower face and then its upper one, by the heights in its structure.", "The layer's values leave out spin–orbit coupling.", "The shortest contact between the crystal's layers is Se–Se.", "The layer was relaxed with about 14 Å of vacuum between its images, keeping its symmetry, and wasn't tested for distortions or unstable vibrations. Its cell is converged to about 0.3% by its stress, with any steps made between relaxations in fixed cells.", "The space group and the ground state are the bulk crystal's, as are the sizes of the errors in the later notes, though their warnings about the method hold for the layer too."], "caution": "Some of these results are doubtful; see the notes after them.", "structure": {"free_layer": {"layer_group_in_its_standard_setting": "p3m1", "cell": {"a": 3.226, "b": 3.226, "gamma": 120.0}, "columns": ["element", "x", "y", "height_Å"], "atoms": [["Nb", 0.3333, 0.6667, -1.036], ["V", 0.0, 0.0, 1.179], ["C", 0.6667, 0.3333, 0.17], ["Se", 0.0, 0.0, -2.858], ["Se", 0.3333, 0.6667, 2.858]], "relaxed_in": "r²SCAN+rVV10"}, "bulk_crystal": {"cell": {"a": 3.226, "c": 8.951}, "sites": [["Nb", "1a", 0, 0, 0], ["V", "1b", "1/3", "2/3", 0.2473], ["C", "1c", "2/3", "1/3", 0.1349], ["Se", "1a", 0, 0, 0.4348], ["Se", "1b", "1/3", "2/3", 0.7963]], "relaxed_in": "r²SCAN+rVV10", "starting_structure": "a calculated one from the Open Quantum Materials Database"}}, "values": {"exfoliation_energy_meV_per_Å2": 25.8, "exfoliation_energy_meV_per_atom": 47, "layer_band_gap_eV": 0.0, "layer_states_at_fermi_level_per_eV_per_atom": 0.2, "layer_band_overlap_eV": 0.54, "layer_work_function_eV": [5.15, 5.31], "layer_step_in_vacuum_level_eV": 0.17, "layer_magnetic_order": "none", "layer_thickness_between_outermost_nuclei_Å": 5.72, "layer_strain_when_freed_percent": 0.0, "layer_spacing_in_the_crystal_Å": 8.95, "shortest_contact_between_layers_Å": 3.73}, "ground_state": {"method": "r²SCAN+rVV10", "program": "dft", "energy_above_hull_meV_per_atom": 95, "magnetic_order": "none"}, "notes_on_the_results": {"notes": ["The layer's bands overlap only slightly, and the method makes gaps too narrow, so the real layer may have one."]}, "run_times": {"this_property": ["r²SCAN+rVV10 single point, 8 runs (5 atoms): from 11 s (289 k-points, cell with vacuum) to 48 s (2,312 k-points) on 4 vCPUs (AMD EPYC), summing to 3.4 min.", "r²SCAN+rVV10 single point (5 atoms, 2,312 k-points): 23 s on 16 vCPUs (AMD EPYC).", "r²SCAN+rVV10 relaxation in a fixed cell, 2 runs (5 atoms, 289 k-points, cell with vacuum, 4 steps): 7 to 8 s each on 16 vCPUs (AMD EPYC).", "r²SCAN+rVV10 single point with band energies, 2 runs (5 atoms, 289 k-points, cell with vacuum): 9 s (bands at 172 k-points) and 18 s (bands at 503 k-points) on 16 vCPUs (AMD EPYC).", "r²SCAN+rVV10 single point with band energies (5 atoms, 289 k-points, bands at 30 k-points, cell with vacuum): 14 s on 4 vCPUs (AMD EPYC).", "Together these used 32 vCPU-minutes."]}}